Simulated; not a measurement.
{"formula": "AgCd2AlS4", "space_group": "I-42m", "property": "band gap under pressure", "method": {"name": "r²SCAN, from cells of slightly less and more volume with the shape and atoms relaxed, at 0 K", "program": "dft", "known_error": "In our tests of r²SCAN on nine mostly stiff crystals without moments, the gap's dE/d ln V was on average 1.0 eV from the measured one and its dE/dP 7 meV per GPa, though a soft crystal's error per GPa can be many times that."}, "notes": ["The remaining notes are on the crystal's structure and ground state.", "r²SCAN puts Cu's and Ag's filled d levels too high, so such a compound's gap is typically 0.6 to 1.1 eV too narrow, and can close."], "structure": {"cell": {"a": 5.821, "c": 10.988}, "sites": [["Ag", "2a", 0, 0, 0], ["Cd", "4d", 0, 0.5, 0.25], ["Al", "2b", 0, 0, 0.5], ["S", "8i", 0.227, 0.227, 0.3843]], "relaxed_in": "r²SCAN", "starting_structure": "a calculated one, made by putting other elements into a structure from the Materials Project or the Crystallography Open Database and relaxing it with the learned potential PET-OMat"}, "values": {"gap_slope_with_pressure_meV_per_GPa": 48.8, "gap_slope_with_log_volume_eV": -3.14, "least_direct_gap_slope_with_log_volume_eV": -2.72, "hydrostatic_bulk_modulus_GPa": 64.3}, "ground_state": {"method": "r²SCAN", "program": "dft", "energy_above_hull_meV_per_atom": 0, "band_gap_eV": 1.8, "magnetic_order": "none"}, "notes_on_the_results": {"notes": ["With 2% less and more volume (steps of 0.02 in ln V), and the shape and atoms relaxed, the pressure changes by +1.34 and −1.23 GPa, which is a bulk modulus of 64.3 GPa. Each 1% of volume changes a by 0.30% and c by 0.41%.", "The r²SCAN gap changes by +63 meV when squeezed and by −62 meV when stretched, so dE/d ln V is −3.14 eV and dE/dP is 48.8 meV per GPa.", "The least direct gap changes by +55 meV when squeezed and by −54 meV when stretched, so its dE/d ln V is −2.72 eV and its dE/dP is 42.3 meV per GPa."]}, "run_times": {"this_property": ["r²SCAN relaxation in a fixed cell, 7 runs (8 atoms, 200 k-points): from 9 s (1 step) to 41 s (3 steps) on 4 vCPUs, summing to 2.5 min.", "r²SCAN single point with band energies, 3 runs (8 atoms, 75 k-points, bands at 39 k-points): 11 to 14 s each on 4 vCPUs, summing to 36 s.", "Together these used 12 vCPU-minutes."]}}